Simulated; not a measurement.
{"formula": "ScPO4", "space_group": "I4_1/amd", "property": "a first look at the phonon spectrum and its stability", "method": {"name": "harmonic phonons in a learned potential, starting from the crystal as relaxed in r²SCAN", "program": "the learned potential PET-MAD", "settings": {"potential": "PET-MAD"}, "run_in": "PET-MAD", "by_quantity": ["standard entropy: PET-MAD, harmonic, on a structure that the potential relaxed and DFT didn't, at 298 K", "heat capacity: PET-MAD, harmonic, at constant volume, on a structure that the potential relaxed and DFT didn't, at 298 K", "highest phonon at Γ without LO–TO splitting: PET-MAD, harmonic, on a structure that the potential relaxed and DFT didn't"], "in_general": "The potential, and not DFT, relaxes the crystal. Force constants come from moving each atom in a supercell. A potential has no electric fields or spins, so the LO–TO splitting is missing. In PET-MAD, 14 of 217 non-magnetic crystals known at room temperature have imaginary modes, and nine in ten of the stable ones' entropies lie within 8% of measured ones (CRC Handbook; Robie and Hemingway, 1995). The potential gives the forces, and no DFT is run. Our own scripts relax the crystal, and find the force constants and frequencies at the calculated wavevectors. phonopy interpolates, and the scripts sum over its modes."}, "notes": ["Harmonic phonons in the learned potential PET-MAD, which learned r²SCAN, from moving each atom in a supercell at least 10 Å across. The potential itself relaxed the crystal, to 10.50 Å³ per atom, and every value here is for that structure, which DFT didn't relax. The potential has no electric fields, so a polar insulator's LO–TO splitting is missing, and the top of its spectrum may be too low.", "Dispersion: every mode's frequency in cm⁻¹ along three lines from Γ, in the reciprocal axes of the conventional cell, up to the wave that doubles the primitive cell. A point with * is interpolated."], "structure": {"origin_choice": 2, "cell": {"a": 6.591, "c": 5.793}, "sites": [["Sc", "4a", 0, 0.75, 0.125], ["P", "4b", 0, 0.25, 0.375], ["O", "16h", 0, 0.0698, 0.2065]], "relaxed_in": "r²SCAN", "starting_structure": "a measured one from the Crystallography Open Database"}, "values": {"has_no_imaginary_phonon_by_a_learned_potential": true, "lowest_optical_phonon_at_Γ_(negative_if_imaginary)_by_a_learned_potential_in_cm⁻¹": 117, "highest_phonon_at_Γ_without_the_LO_shift_by_a_learned_potential_in_cm⁻¹": 1037, "lowest_phonon_among_the_waves_that_double_the_cell_(negative_if_imaginary)_by_a_learned_potential_in_cm⁻¹": 110, "most_imaginary_phonon_(negative_or_0_if_there_is_none)_by_a_learned_potential_in_cm⁻¹": 0, "top_of_the_phonon_spectrum_by_a_learned_potential_in_cm⁻¹": 1126, "mean_phonon_frequency_by_a_learned_potential_in_cm⁻¹": 482, "ratio_of_the_lowest_phonon_gap's_upper_edge_to_its_lower_(1_if_there_is_no_gap)_by_a_learned_potential": 1.1, "zero-point_energy_by_a_learned_potential_in_meV_per_atom": 89.6, "vibrational_entropy_at_298_K_by_a_learned_potential_in_J/(K·mol_of_atoms)": 14.7, "harmonic_heat_capacity_at_298_K_by_a_learned_potential_in_J/(K·mol_of_atoms)": 16.5}, "notes_on_the_results": {"notes": ["Stability: no mode is imaginary at the wavevectors that were calculated, and the interpolation finds none between them, though it can miss a weak instability to a uniform strain.", "At Γ the optical modes are at 117, 173 (×2), 223, 224 (×2), 249, 253 (×2), 304 (×2), 307, 317, 332, 339 (×2), 411, 455, 474 (×2), 542, 556 (×2), 605, 630, 949 (×2), 960, 978, 989 (×2), 1032 and 1037 cm⁻¹. The whole spectrum's top is 1126 cm⁻¹.", "On the zone's boundary, where a wave doubles the cell, the lowest mode at each point is 110 cm⁻¹ at q = (0, 0, 1), 143 cm⁻¹ at q = (1/2, 0, 1/2) and 155 cm⁻¹ at q = (1/2, 1/2, 0). The softest has 42% of its kinetic energy on Sc, 38% on O and 20% on P, and moves the atoms mostly perpendicular to c. Sc moves furthest. Here q is in the reciprocal axes of the conventional cell.", "Branches, with each element's share of their kinetic energy: 20 from 0 to 411 cm⁻¹ (61% O, 29% Sc, 11% P); 6 from 454 to 565 cm⁻¹ (82% O, 16% P); 2 from 605 to 653 cm⁻¹ (69% O, 27% P); 8 from 941 to 1126 cm⁻¹ (70% O, 30% P). The widest gap between them spans 288 cm⁻¹. The lowest gap runs from 411 to 454 cm⁻¹, and the frequency of its upper edge is 1.10 times that of its lower edge.", "The mean frequency is 482 cm⁻¹. By element it is 257 for Sc, 620 for P and 503 for O. At 298 K the root-mean-square displacement along one axis, averaged over all directions, is 0.082 Å for Sc, 0.077 Å for P and 0.094 Å for O.", "The zero-point energy is 89.6 meV per atom, and the vibrational free energy, with it, is 71 meV per atom at 298 K, 2 at 600 K and −141 at 1000 K. At 298 K the entropy is 14.7 and the heat capacity at constant volume 16.5 J/(K·mol of atoms), which is 66% of 3R. These leave out anharmonicity, thermal expansion and any part of the electrons or spins.", "Along (ζ, 0, 0), ζ = 0: 0 (×3), 117, 173 (×2), 223, 224 (×2), 249, 253 (×2), 304 (×2), 307, 317, 332, 339 (×2), 411, 455, 474 (×2), 542, 556 (×2), 605, 630, 949 (×2), 960, 978, 989 (×2), 1032, 1037; ζ = 1/2*: 66, 85, 166, 183, 197, 205, 213, 221, 234, 237, 255, 286, 287, 298, 305, 307, 328, 330, 341, 383, 476, 482, 513, 522, 530, 562, 621, 630, 949, 955, 958, 994, 1000, 1006, 1057, 1058; ζ = 1: 110 (×2), 183 (×2), 220 (×2), 228 (×2), 236 (×2), 241 (×2), 302 (×2), 311 (×2), 317 (×2), 345 (×2), 472 (×2), 504 (×2), 565 (×2), 626 (×2), 943 (×2), 961 (×2), 1005 (×2), 1080 (×2).", "Along (ζ, ζ, 0), ζ = 0: as above; ζ = 1/4*: 55, 94, 120, 140, 182, 201, 206, 231, 238, 254, 260, 279, 287, 290, 311, 320, 325, 337, 337, 398, 466, 488, 499, 531, 532, 557, 618, 631, 950, 954, 958, 983, 1011, 1021, 1036, 1040; ζ = 1/2: 155 (×2), 166 (×2), 211 (×2), 216 (×2), 231 (×2), 260 (×2), 292 (×2), 305 (×2), 328 (×2), 363 (×2), 503 (×2), 509 (×2), 539 (×2), 628 (×2), 963 (×2), 965 (×2), 1040 (×2), 1044 (×2).", "Along (0, 0, ζ), ζ = 0: as above; ζ = 1/2*: 128 (×2), 153 (×2), 154, 176 (×2), 212, 257, 278 (×2), 281, 293, 295 (×2), 319, 347 (×2), 350, 384, 467, 490 (×2), 516, 541 (×2), 621, 653, 954 (×2), 960, 961, 984 (×2), 1029, 1118; ζ = 1: 110 (×2), 183 (×2), 220 (×2), 228 (×2), 236 (×2), 241 (×2), 302 (×2), 311 (×2), 317 (×2), 345 (×2), 472 (×2), 504 (×2), 565 (×2), 626 (×2), 943 (×2), 961 (×2), 1005 (×2), 1080 (×2)."]}, "run_times": {"this_calculation": ["The learned potential PET-MAD, relaxation, and finite-displacement phonons in a supercell (96 atoms, 72 displacements): 51 s on 4 vCPUs (Intel Xeon).", "phonopy, phonon spectrum and thermal properties from given force constants (12 atoms): 3 s on 4 vCPUs (Intel Xeon).", "phonopy, phonon dispersion from given force constants (12 atoms): 2 s on 4 vCPUs (Intel Xeon).", "Together these used 3.7 vCPU-minutes."]}}